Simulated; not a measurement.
{"formula": "PdAgSn", "space_group": "P4/nmm", "property": "relaxed structure and formation energy", "method": {"name": "r²SCAN", "program": "dft", "known_error": "On alloys and other crystals with few anions or none in our tests, it missed measured formation enthalpies by 0.05 eV per atom and volumes by 1.5% on average. Its competing phases and elements may have used any of our builds. Put on one zero, their energies agreed within 0.13 meV per atom in nine of ten, but about one magnetic run in fifty ended in another state."}, "notes": ["A learned potential took the relaxation's first steps, and DFT finished it. No distortion of lower symmetry was looked for, except any that an order of spins or orbitals brings, so the crystal may be unstable against one.", "The values with spin–orbit coupling rest on a further run, with no atom moved. All the others leave it out.", "The hull is built from a list of measured and predicted phases of these elements, in the same method. Most of those were relaxed by a learned potential and then loosely by DFT, which in a few left the potential's cell as it was.", "In our tests the cohesive energies of 22 transition metals missed by 0.4 eV per atom on average, and a compound carries its elements' errors in proportion.", "The states at the Fermi level are averaged over about 0.1 eV.", "The formation energy is relative to fcc Pd (ferromagnetic in r²SCAN, unlike the real metal; the moments lower that metal by about 10 meV per Pd atom), fcc Ag and grey Sn.", "Our list of phases has no other structure of this formula, so none was compared.", "r²SCAN puts grey tin, the reference for Sn, about 0.1 eV per atom too far below white tin, the metal (against the real difference in Mehl et al., arXiv:2010.07168). So a metal's formation energy can be about 0.1 eV too high for each Sn atom, as our fit to measured intermetallics also finds, with a wide scatter. That changes its energy above the hull only where elemental Sn is a competing phase."], "structure": {"origin_choice": 2, "cell": {"a": 3.556, "c": 8.73}, "sites": [["Pd", "2c", 0.25, 0.25, 0.091], ["Ag", "2c", 0.25, 0.25, 0.4254], ["Sn", "2c", 0.25, 0.25, 0.774]], "relaxed_in": "r²SCAN", "before_relaxation": {"source": "a calculated one from the Alexandria database", "space_group": "P4/nmm", "origin_choice": 2, "cell": {"a": 3.568, "c": 8.902}, "sites": [["Pd", "2c", 0.25, 0.25, 0.0899], ["Ag", "2c", 0.25, 0.25, 0.4231], ["Sn", "2c", 0.25, 0.25, 0.774]]}}, "values": {"formation_energy_eV_per_atom": -0.214, "energy_above_hull_meV_per_atom": 122, "cohesive_energy_eV_per_atom": 3.62, "band_gap_eV": 0.0, "states_at_fermi_level_per_eV_per_atom": 0.35, "unenhanced_sommerfeld_coefficient_mJ_per_K2_per_mol_of_atoms": 0.83, "density_g_per_cm3": 10.02, "volume_Å3_per_atom": 18.39, "magnetic_order": "none", "formation_energy_with_spin_orbit_eV_per_atom": -0.208, "band_gap_with_spin_orbit_eV": 0.0, "states_at_fermi_level_with_spin_orbit_per_eV_per_atom": 0.35, "dimensions_of_bonding": 3, "is_polar": false, "nearest_neighbours_Å": {"Pd–Sn": 2.77, "Ag–Ag": 2.83}, "neighbours": {"Pd": "5 Sn (1 at 2.77 and 4 at 2.78 Å), 1 Ag at 2.92 Å and 4 Pd at 2.97 Å", "Ag": "4 Ag at 2.83 Å, 1 Pd at 2.92 Å and 5 Sn (1 at 3.04 and 4 at 3.06 Å)", "Sn": "5 Pd (1 at 2.77 and 4 at 2.78 Å) and 5 Ag (1 at 3.04 and 4 at 3.06 Å)"}, "shortest_distances_of_other_pairs_Å": {"Sn–Sn": 3.56}, "lowest_mixture_of_other_formulas": [{"formula": "PdSn", "space_group": "Pnma", "share_of_atoms": 0.667, "formation_energy_eV_per_atom": -0.503, "structure_is_from": "the Materials Project"}, {"formula": "Ag", "share_of_atoms": 0.333}], "energy_above_that_mixture_meV_per_atom": 122}, "notes_on_the_results": {"notes": ["No lower state came from starting with parallel spins."]}, "run_times": {"relaxation_and_ground_state": ["The learned potential PET-MAD, first guess at the structure, which DFT may not use (6 atoms): 14 s on 4 vCPUs (AMD EPYC).", "r²SCAN single point, 5 runs (6 atoms): from 8 s (294 k-points, light settings) to 15 s (294 k-points, spin-polarised, light settings) on 4 vCPUs (Intel Xeon), summing to 65 s.", "r²SCAN relaxation (6 atoms, 384 k-points, 6 steps): 24 s on 4 vCPUs (Intel Xeon).", "r²SCAN relaxation (6 atoms, 768 k-points, 5 steps): 15 s on 16 vCPUs (Intel Xeon).", "r²SCAN single point with band energies (6 atoms, 384 k-points, bands at 205 k-points): 19 s on 4 vCPUs (Intel Xeon).", "r²SCAN single point with density of states (6 atoms, 216 k-points, 1,728-point k-mesh for the density of states): 22 s on 4 vCPUs (Intel Xeon).", "r²SCAN+SOC single point with density of states (6 atoms, 216 k-points, 1,728-point k-mesh for the density of states): 20 s on 16 vCPUs (Intel Xeon).", "Together these used 19 vCPU-minutes."]}}